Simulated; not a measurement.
{"formula": "TlAlF4", "space_group": "C2/c", "property": "infrared spectrum", "method": {"name": "r²SCAN, from the harmonic vibrations at Γ and the Born charges", "program": "dft", "known_error": "In our tests of r²SCAN on 200 measured infrared and Raman lines of 41 crystals, half of the frequencies were within 1.6% and nine in ten within 7%, soft ones worst, but no intensity was compared with a measurement."}, "notes": ["By symmetry, the optical modes are 7Ag + 8Bg, seen in Raman spectra alone; and 9Au + 9Bu, seen in infrared spectra alone.", "Only a few kinds of bond are examined in naming a mode's motion, so it may also stretch others.", "The lines are at their harmonic, transverse frequencies. Stability away from Γ wasn't calculated. Intensities are areas, averaged over directions and for a mole of the formula as it's written. A relative one has the largest as 100, and is null where symmetry forbids the line. Brackets give the direction of the field that is absorbed. Only the main shares of the kinetic energy are given.", "The values leave out spin–orbit coupling.", "The remaining notes are on the crystal's structure and ground state.", "Without spin–orbit coupling, the gap in r²SCAN of a halide of Tl or Pb is typically about 10% too narrow.", "With spin–orbit coupling a gap in r²SCAN is usually too narrow, so it needn't be nearer the real one than the gap without."], "caution": "Some of these results are doubtful; see the notes after them.", "values": {"infrared_active_lines": 18, "strongest_line_cm-1": 649, "its_intensity_km_per_mol": 624, "total_intensity_km_per_mol": 2096, "highest_polar_longitudinal_frequency_cm-1": 767, "lines": [{"frequency_cm-1": 24, "symmetry": "Bg", "relative_intensity": null, "raman_active": true, "kinetic_energy": "Tl 99%"}, {"frequency_cm-1": 32, "symmetry": "Bu (⊥ b)", "relative_intensity": 8, "raman_active": false, "kinetic_energy": "F 50%, Tl 33%, Al 17%"}, {"frequency_cm-1": 59, "symmetry": "Bg", "relative_intensity": null, "raman_active": true, "kinetic_energy": "Tl 94%"}, {"frequency_cm-1": 59, "symmetry": "Ag", "relative_intensity": null, "raman_active": true, "kinetic_energy": "Tl 56%, F 44%"}, {"frequency_cm-1": 62, "symmetry": "Au (∥ b)", "relative_intensity": 8, "raman_active": false, "kinetic_energy": "F 49%, Tl 33%, Al 18%"}, {"frequency_cm-1": 69, "symmetry": "Bg", "relative_intensity": null, "raman_active": true, "kinetic_energy": "F 93%"}, {"frequency_cm-1": 81, "symmetry": "Ag", "relative_intensity": null, "raman_active": true, "kinetic_energy": "F 58%, Tl 42%"}, {"frequency_cm-1": 82, "symmetry": "Bu (⊥ b)", "relative_intensity": 10, "raman_active": false, "kinetic_energy": "F 56%, Tl 33%"}, {"frequency_cm-1": 121, "symmetry": "Ag", "relative_intensity": null, "raman_active": true, "kinetic_energy": "F 98%"}, {"frequency_cm-1": 195, "symmetry": "Bu (⊥ b)", "relative_intensity": 4, "raman_active": false, "kinetic_energy": "F 98%"}, {"frequency_cm-1": 204, "symmetry": "Au (∥ b)", "relative_intensity": 3, "raman_active": false, "kinetic_energy": "F 95%"}, {"frequency_cm-1": 221, "symmetry": "Ag", "relative_intensity": null, "raman_active": true, "kinetic_energy": "F 100%"}, {"frequency_cm-1": 224, "symmetry": "Au (∥ b)", "relative_intensity": 2, "raman_active": false, "kinetic_energy": "F 96%"}, {"frequency_cm-1": 230, "symmetry": "Bg", "relative_intensity": null, "raman_active": true, "kinetic_energy": "F 100%"}, {"frequency_cm-1": 242, "symmetry": "Bu (⊥ b)", "relative_intensity": 3, "raman_active": false, "kinetic_energy": "F 93%"}, {"frequency_cm-1": 267, "symmetry": "Au (∥ b)", "relative_intensity": 2, "raman_active": false, "kinetic_energy": "F 95%"}, {"frequency_cm-1": 293, "symmetry": "Au (∥ b)", "relative_intensity": 2, "raman_active": false, "kinetic_energy": "F 63%, Al 37%"}, {"frequency_cm-1": 324, "symmetry": "Bu (⊥ b)", "relative_intensity": 50, "raman_active": false, "kinetic_energy": "Al 52%, F 48%"}, {"frequency_cm-1": 329, "symmetry": "Au (∥ b)", "relative_intensity": 52, "raman_active": false, "kinetic_energy": "Al 52%, F 48%"}, {"frequency_cm-1": 335, "symmetry": "Bg", "relative_intensity": null, "raman_active": true, "kinetic_energy": "F 100%"}, {"frequency_cm-1": 343, "symmetry": "Ag", "relative_intensity": null, "raman_active": true, "kinetic_energy": "F 100%"}, {"frequency_cm-1": 353, "symmetry": "Bg", "relative_intensity": null, "raman_active": true, "kinetic_energy": "F 100%"}, {"frequency_cm-1": 395, "symmetry": "Bu (⊥ b)", "relative_intensity": 8, "raman_active": false, "kinetic_energy": "F 79%, Al 20%"}, {"frequency_cm-1": 409, "symmetry": "Bg", "relative_intensity": null, "raman_active": true, "kinetic_energy": "F 100%", "motion": "stretches Al–F"}, {"frequency_cm-1": 442, "symmetry": "Ag", "relative_intensity": null, "raman_active": true, "kinetic_energy": "F 100%", "motion": "stretches Al–F"}, {"frequency_cm-1": 522, "symmetry": "Ag", "relative_intensity": null, "raman_active": true, "kinetic_energy": "F 100%", "motion": "stretches Al–F"}, {"frequency_cm-1": 523, "symmetry": "Au (∥ b)", "relative_intensity": 1, "raman_active": false, "kinetic_energy": "Al 94%", "motion": "stretches Al–F"}, {"frequency_cm-1": 528, "symmetry": "Bu (⊥ b)", "relative_intensity": 7, "raman_active": false, "kinetic_energy": "Al 91%", "motion": "stretches Al–F"}, {"frequency_cm-1": 575, "symmetry": "Bu (⊥ b)", "relative_intensity": 37, "raman_active": false, "kinetic_energy": "F 80%, Al 20%", "motion": "stretches Al–F"}, {"frequency_cm-1": 586, "symmetry": "Au (∥ b)", "relative_intensity": 35, "raman_active": false, "kinetic_energy": "F 82%, Al 18%", "motion": "stretches Al–F"}, {"frequency_cm-1": 637, "symmetry": "Bg", "relative_intensity": null, "raman_active": true, "kinetic_energy": "F 100%", "motion": "stretches Al–F"}, {"frequency_cm-1": 649, "symmetry": "Bu (⊥ b)", "relative_intensity": 100, "raman_active": false, "kinetic_energy": "Al 62%, F 38%", "motion": "stretches Al–F"}, {"frequency_cm-1": 660, "symmetry": "Au (∥ b)", "relative_intensity": 3, "raman_active": false, "kinetic_energy": "Al 57%, F 43%", "motion": "stretches Al–F"}]}, "structure": {"cell": {"a": 13.588, "b": 5.071, "c": 5.097, "beta": 111.46}, "sites": [["Tl", "4e", 0, 0.2383, 0.25], ["Al", "4c", 0.25, 0.25, 0], ["F", "8f", 0.1126, 0.3133, 0.8568], ["F", "8f", 0.2291, 0.0375, 0.2662]], "relaxed_in": "r²SCAN", "starting_structure": "a calculated one from the Materials Project"}, "ground_state": {"method": "r²SCAN", "program": "dft", "energy_above_hull_meV_per_atom": 0, "magnetic_order": "none"}, "notes_on_the_results": {"notes": ["The Born charges, as means over directions and each element's atoms, are 1.76 for Tl, 3.14 for Al and −1.22 for F. A line's dipole needn't follow from the mean Born charges, since their principal values run from −1.61 to −0.76 for F.", "The polar mode at 32 cm⁻¹ is so soft that a small error in the forces would move it far."]}, "run_times": {"this_property": ["r²SCAN DFPT Γ-point phonons, permittivity and Born charges with their ground state (12 atoms, 60 k-points, further k-points of its own for the field's response): 19 s on 16 vCPUs (AMD EPYC)."]}}